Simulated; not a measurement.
{"formula": "Sr2ZnS3", "space_group": "Pnma", "property": "Seebeck coefficient against doping and temperature", "of": {"carriers": "electrons"}, "method": {"name": "Boltzmann equation at a constant relaxation time, on r²SCAN's bands with spin–orbit coupling", "program": "The DFT code and BoltzTraP2 26.3.1", "known_error": "In our only tests with gaps over 1 eV in r²SCAN, on three oxides and TiCoSb, whose gaps reach 2.2 eV, it fell short of all 14 measured coefficients, typically by a third. Our checks add no k-points between the lines that a note describes, so a value can occasionally be off by several times what they show, above all where many bands cross near an edge, as in a supercell."}, "notes": ["Each mass is that of one parabolic band with as many electrons and the same conductivity or Seebeck coefficient.", "The values without an axis are for grains of all orientations side by side.", "While one sign of carrier conducts, the coefficient depends on how the relaxation time changes with energy, and not on its length. The second set of values has scattering in proportion to the density of states, which in doped crystals missed measurements by more, nearly always falling short, and sometimes had the wrong sign.", "Doping only moves the Fermi level in the static crystal's bands, which is crude at 10²¹ per cm³. Phonon drag and polarons are left out, and whether the crystal can be so doped or so heated isn't calculated.", "The remaining notes are on the crystal's structure and ground state.", "The gap in r²SCAN is typically 20 to 30% too narrow, by our tests."], "caution": "Some of these results are doubtful; see the notes after them.", "values": {"net_doping_per_cm3": [1e+18, 1e+19, 1e+20, 1e+21], "seebeck_coefficient_microvolt_per_K": {"300 K": [-413, -222, -76, null], "600 K": [-509, -313, -139, null], "900 K": [-567, -371, -187, -72]}, "seebeck_coefficient_with_scattering_by_density_of_states_microvolt_per_K": {"300 K": [-366, -178, -42, null], "600 K": [-452, -258, -88, null], "900 K": [-505, -308, -127, -2]}, "seebeck_coefficient_by_axis_microvolt_per_K": {"a": {"300 K": [-412, -221, -74, null], "600 K": [-504, -309, -134, null], "900 K": [-556, -359, -172, -21]}, "b": {"300 K": [-415, -224, -80, null], "600 K": [-515, -320, -148, null], "900 K": [-580, -383, -200, -85]}, "c": {"300 K": [-409, -218, null, null], "600 K": [-489, -292, null, null], "900 K": [-531, -333, -142, null]}}, "conductivity_over_relaxation_time_1e18_per_ohm_m_s": {"300 K": [0.059, 0.59, 5.6, null], "600 K": [0.057, 0.56, 5.4, null], "900 K": [0.054, 0.53, 5.1, 38]}, "conductivity_over_relaxation_time_by_axis_1e18_per_ohm_m_s": {"a": {"300 K": [0.047, 0.47, 4.4, null], "600 K": [0.045, 0.44, 4.1, null], "900 K": [0.041, 0.41, 3.8, 18]}, "b": {"300 K": [0.1, 1.0, 10, null], "600 K": [0.1, 1.0, 10, null], "900 K": [0.1, 1.0, 9.9, 91]}, "c": {"300 K": [0.028, 0.28, null, null], "600 K": [0.025, 0.24, null, null], "900 K": [0.02, 0.2, 1.7, null]}}, "fermi_level_above_the_conduction_band_bottom_eV": {"300 K": [-0.06, 0.01, 0.14, null], "600 K": [-0.17, -0.05, 0.12, null], "900 K": [-0.31, -0.13, 0.08, 0.48]}, "conductivity_mass_in_electron_masses": {"300 K": [0.48, 0.48, 0.5, null], "600 K": [0.5, 0.5, 0.52, null], "900 K": [0.53, 0.53, 0.55, 0.74]}, "seebeck_mass_in_electron_masses": {"300 K": [0.54, 0.54, 0.57, null], "600 K": [0.56, 0.57, 0.59, null], "900 K": [0.59, 0.59, 0.61, 0.83]}, "highest_power_factor_over_relaxation_time_1e10_W_per_m_K2_s": {"300 K": 3.5, "600 K": 11, "900 K": 20}, "doping_at_that_power_factor_per_cm3": {"300 K": 4e+19, "600 K": 1e+20, "900 K": 1e+21}, "seebeck_coefficient_at_that_power_factor_microvolt_per_K": {"300 K": -129, "600 K": -119, "900 K": -72}, "with_a_coefficient_of_at_least_100_microvolt_per_K": {"highest_power_factor_over_relaxation_time_1e10_W_per_m_K2_s": {"900 K": 19}, "doping_at_that_power_factor_per_cm3": {"900 K": 2e+20}, "seebeck_coefficient_at_that_power_factor_microvolt_per_K": {"900 K": -131}}, "gap_of_these_bands_eV": 2.78}, "structure": {"cell": {"a": 8.481, "b": 4.072, "c": 16.438}, "sites": [["Sr", "4c", 0.0804, 0.25, 0.2149], ["Sr", "4c", 0.2424, 0.25, 0.9579], ["Zn", "4c", 0.128, 0.25, 0.6338], ["S", "4c", 0.0061, 0.25, 0.4006], ["S", "4c", 0.1812, 0.25, 0.7737], ["S", "4c", 0.3737, 0.25, 0.5719]], "relaxed_in": "r²SCAN", "starting_structure": "a calculated one from the Materials Project"}, "ground_state": {"method": "r²SCAN", "program": "dft", "energy_above_hull_meV_per_atom": 36, "magnetic_order": "none"}, "notes_on_the_results": {"notes": ["The bands have a gap of 2.78 eV, against a gap of 2.80 eV without spin–orbit coupling.", "The sums count the calculated bands' states within 1.2 eV of the band edges, with BoltzTraP2's limit on the Fermi function's argument (fd._FD_XMAX) set to 60. For the second set, our script finds the mean squared velocity at each energy in bins of 0.005 meV, on up to eight randomly shifted k-meshes.", "BoltzTraP2 interpolated the bands from 306 k-points that symmetry leaves distinct, and misses further points near the edges by about 4 meV. The crystal's lattice planes lie up to 16.4 Å apart, so each k-point near a band edge was put on a line of 16 across the zone, at right angles to those planes. As a check, the sums were repeated with lines of half as many, and with a Fourier series that is smoother from one line to the next, each time with other random shifts. That changes the given tables of Seebeck coefficients and conductivities by 5% or less, with a coefficient's size taken as at least 86 μV/K and at most 500. Any that it changes by over 5%, or doesn't give, is null, as is an axis's coefficient wherever its conductivity is. So is any mass or power factor that rests on one, or itself changes by over 10%, or whose best doping isn't settled.", "A Seebeck coefficient is also null where the Fermi level would lie over 0.5 eV beyond the gap, which wasn't calculated.", "The highest power factor is sought among the dopings of 10¹⁷ to 10²¹ per cm³ that give the coefficient the carriers' own sign, and leave the Fermi level within 0.5 eV of the gap. At 900 K it is still rising at one of those limits. At 900 K its coefficient is under 100 μV/K in size, so the carriers' own conduction of heat would leave a poor thermoelectric."]}, "run_times": {"this_property": ["r²SCAN+SOC single point with band energies, 3 runs (24 atoms, 16 k-points): from 61 s (bands at 24 k-points) to 88 s (bands at 53 k-points) on 16 vCPUs (Intel Xeon), summing to 3.7 min.", "r²SCAN+SOC single point with band energies, 2 runs (24 atoms, 16 k-points): 1.7 min (bands at 110 k-points) and 5.5 min (bands at 111 k-points) on 16 vCPUs (Intel Xeon).", "BoltzTraP2, band interpolation and Boltzmann transport, 3 runs (24 atoms, 25 bands): from 11 s (165 irreducible k-points) to 23 s (306 irreducible k-points) on 4 vCPUs (AMD EPYC), summing to 55 s.", "Together these used 3.0 vCPU-hours."]}}